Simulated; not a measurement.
{"step": "Ir(CH3C(O)CHC(CH2)O)(acac)2* → Ir(acac)2* + CH3C(O)CHC(CH2)O*", "abbreviations": {"acac": "acetylacetonate, C5H7O2"}, "face": "IrSi(011)", "about": "Part of a network of reactions for the thermal atomic layer deposition of IrSi on itself. The slab was cut from the crystal at rev-vdW-DF2's lattice (a = 5.556, b = 3.295, c = 6.265 Å), and is 7.4 Å thick, with its lowest 50% of atoms held and Si outermost. In rev-vdW-DF2 it had the lowest surface energy, by only 1 to 3%, of 38 endings of 9 low-index faces that aren't polar, each in its smallest cell, at chemical potentials midway between those of the film's equilibria with its two neighbouring solids. In rev-vdW-DF2's tests of this slab with Cl, CO and an adatom, a finer k-mesh than the energies' moved an energy of adsorption by up to 0.03 eV (1.6%), and more held layers by 0.07 eV (4.1%), where the percentages are of those energies' mean size.", "method": "Plane-wave PAW DFT in our DFT code. rev-vdW-DF2 made the structures and vibrations, from starts that learned potentials proposed, and r²SCAN+rVV10, optB88-vdW and RPBE are single points on those structures. optB88-vdW is close kin to rev-vdW-DF2, so their agreement shows little, and RPBE has no dispersion, so it binds large fragments too weakly. A star marks what is adsorbed. Each fragment is alone in its cell on a clean face, where a film that grows is crowded and rough. Energies are electronic, with no zero-point energy unless they say so. The slab is Ir48Si48, with its lowest 48 atoms held, in a cell of 1.57 nm² by 27.5 Å, with a dipole correction. Its k-mesh is 2×2 shifted for structures and 2×2 shifted for energies, which are extrapolated from a Gaussian smearing of 0.2 eV. Each energy had a search for lower electronic states. rev-vdW-DF2's also tested for a magnet, and the other methods have spin only where it found one. Wavenumbers are with the slab held still, so by the reduced mass the stretch of a bond to one of its atoms is too low, by up to about half where that atom is much the lighter. Reactants and products are each at their lowest found, and apart, from runs that aren't among those timed here. Atoms count as bonded within 1.22 times the sum of their covalent radii plus 0.1 Å, and hollows of different stacking aren't told apart.", "search": "The learned potential PET-MAD began 32 scans, and refined the lowest. Another learned potential climbed from 32 copies of the lowest tops. A second search began from a low pose of Ir(CH3C(O)CHC(CH2)O)(acac)2* that DFT had relaxed. DFT tried 2 of the lowest paths, and a lower one may exist. Moves between sites and conformers are taken to be faster than the step. One calculator jumped between all these structures, which is the likely cause of any warning on its trajectory's energy.", "known_errors": ["Against 15 barriers of small molecules on Ru, Rh, Ir and NiAl, derived from measurements (three are those of functionals that match molecular beams, one of them RPBE), the mean absolute error was 0.41 eV (46% of the mean size) in rev-vdW-DF2, 0.50 (55%) in r²SCAN+rVV10, 0.35 (39%) in optB88-vdW and 0.16 (18%) in RPBE. On average rev-vdW-DF2 put the 7 from the gas 0.56 eV (77%) too low, the 5 splittings on the surface 0.29 eV (31%) too low and the 3 recombinations 0.28 eV (22%) too high. In rev-vdW-DF2, 29 differences between them of over 0.2 eV (0.87 on average) were 58% off, and 86% had the right sign. So rev-vdW-DF2 missed our pass mark (0.2 eV and 25%, with differences under 50% off and 85% right in sign). RPBE met it. Trends between faces are barely tested. No measured case had a halogen, a precursor or a large ligand, or was on Mo or a silicide.", "In all 26 whole reactions that were checked against tabulated enthalpies (of metal halides, carbonyls and RuO₄), all four methods put the way from the gaseous precursor to the film too far uphill, by a mean 1.6 to 1.9 eV a molecule (47% to 57% of the mean size). Their spread doesn't show this error, and how it's shared among the steps is unknown.", "A random 162 steps were searched again on PET-MAD alone, about three times as hard and from another seed. In rev-vdW-DF2 its top was over 0.1 eV lower (about 14% of a typical barrier) in 24, and that much higher in 11. Only 10 of the lower ones were converged saddles that lead to the products, and those were at most 0.5 eV lower.", "As a test of the program alone, VASP made r²SCAN+rVV10 single points on the same structures for 1099 steps of smaller fragments without spin. Its barriers differed from our DFT code's by a mean 0.004 eV (0.6% of their mean size), and by at most 0.03."], "outcome": "The top is a saddle that was converged on DFT's forces, with a negative curvature along its mode. DFT relaxations from its two sides gave the structures before and after it. Those could stop at 0.05 eV/Å, so either may be a shelf and no true minimum.", "top_above_the_reactants_eV": {"rev-vdW-DF2": 0.86, "r²SCAN+rVV10": 0.98, "optB88-vdW": 0.85, "RPBE": 0.8, "range": "0.18 eV, 21% of their mean size (0.13 eV without RPBE)"}, "reaction_energy_eV": {"rev-vdW-DF2": -1.71, "r²SCAN+rVV10": -2.0, "optB88-vdW": -1.37, "RPBE": -1.48, "range": "0.63 eV, 38% of their mean size (0.63 eV without RPBE)", "signs": "agree"}, "rates": {"about": "By transition-state theory, at kT/h over the highest in free energy of the top and the two sides, with no tunnelling, diffusion or count of equivalent paths. Where two fragments meet, a constant is per site, and is to be multiplied by both coverages. The adsorbate's atoms vibrate harmonically on a rigid slab, with imaginary modes and those under 50 cm⁻¹ raised to that, which understates the entropy of what is loosely bound.", "°C": [200, 300, 400], "forward": {"rev-vdW-DF2_zero_point_change_to_the_top_eV": -0.04, "rev-vdW-DF2_prefactor_over_the_top_at_300_°C_per_s": "7.0e+12", "log10_rate_constant_per_s": {"rev-vdW-DF2": [4.0, 5.6, 6.7], "r²SCAN+rVV10": [2.8, 4.6, 5.8], "optB88-vdW": [4.1, 5.7, 6.8], "RPBE": [4.7, 6.2, 7.2], "range": [1.9, 1.6, 1.4], "range_without_RPBE": [1.3, 1.1, 1.0]}}, "backward": {"rev-vdW-DF2_zero_point_change_to_the_top_eV": 0.02, "rev-vdW-DF2_prefactor_over_the_top_at_300_°C_per_s": "7.8e+12", "log10_rate_constant_per_s": {"rev-vdW-DF2": [-14.8, -9.9, -6.5], "r²SCAN+rVV10": [-19.0, -13.5, -9.5], "optB88-vdW": [-11.0, -6.8, -3.9], "RPBE": [-11.6, -7.3, -4.3], "range": [8.0, 6.7, 5.6], "range_without_RPBE": [8.0, 6.7, 5.6]}}}, "in_rev-vdW-DF2": {"apart": {"Ir(CH3C(O)CHC(CH2)O)(acac)2*": "Ir to 1 Si; C to 1 Si (×2); O to 1 Si (×2)", "Ir(acac)2*": "Ir to 4 Ir and 2 Si; O to 1 Si (×2)", "CH3C(O)CHC(CH2)O*": "C to 1 Si; C to 1 Ir (×3); O to 1 Si (×2)"}, "along_the_path": {"before": {"eV_against_the_top_on_the_structures_mesh": -0.84, "parting_Ir1–O6_Å": 2.04, "bonded": "Ir to 1 Si; C to 1 Si (×2); O to 1 Si (×2)"}, "top": {"eV_against_the_top_on_the_structures_mesh": 0.0, "parting_Ir1–O6_Å": 2.79, "bonded": "Ir to 1 Ir and 1 Si; C to 1 Si (×2); O to 1 Si (×2)"}, "after": {"eV_against_the_top_on_the_structures_mesh": -0.01, "parting_Ir1–O6_Å": 3.1, "bonded": "Ir to 1 Ir and 1 Si; C to 1 Si (×2); O to 1 Si (×2)"}}, "at_the_top": {"bonds_to_the_slab_Å": {"Ir1–Si(s)": [2.34], "Ir1–Ir(s)": [2.9], "C2–Si(s)": [1.94], "O14–Si(s)": [1.73], "O28–Si(s)": [1.71], "C35–Si(s)": [2.08]}, "own_bonds_Å": {"C2–C5": 1.5, "C5–O6": 1.25, "C5–C7": 1.47, "C7–C9": 1.37, "C9–C10": 1.49, "C9–O14": 1.36, "C15–C19": 1.5, "Ir1–O20": 2.02, "C19–O20": 1.27, "C19–C21": 1.43, "C21–C23": 1.37, "C23–C24": 1.49, "C23–O28": 1.33, "C29–C33": 1.49, "Ir1–O34": 2.12, "C33–O34": 1.26, "C33–C35": 1.48, "C35–C37": 1.47, "C37–C38": 1.49, "Ir1–O42": 2.03, "C37–O42": 1.26}, "bader_charge_e": -2.5, "bader_charges_e": {"Ir1": 0.39, "C2": -0.61, "C5": 0.88, "O6": -1.12, "C7": -0.07, "C9": 0.56, "C10": 0.01, "O14": -1.34, "C15": -0.03, "C19": 0.78, "O20": -1.05, "C21": -0.03, "C23": 0.64, "C24": 0.01, "O28": -1.35, "C29": -0.01, "C33": 0.83, "O34": -1.06, "C35": -0.44, "C37": 0.8, "C38": 0.01, "O42": -1.06}, "work_function_eV": {"clean": 4.95, "with_it": 3.76}, "d_band_centre_of_the_bonded_atoms_when_clean_eV": -2.14, "largest_move_of_a_slab_atom_Å": 0.22, "wavenumbers_cm-1": "37i 41 60 65 70 77 86 95 101 105 112 115 122 125 129 132 140 144 145 169 177 190 197 202 220 236 238 249 253 265 295 300 334 359 373 388 393 429 430 458 485 488 506 514 549 557 586 615 621 645 660 678 699 743 788 836 840 850 903 919 930 935 946 977 987 990 994 999 1001 1002 1006 1013 1015 1018 1032 1133 1150 1169 1215 1220 1244 1318 1321 1333 1340 1345 1351 1356 1364 1376 1391 1394 1395 1404 1406 1407 1410 1414 1423 1431 1483 1501 1507 1544 1570 1573 2829 2883 2889 2906 2920 2963 2969 2971 2973 2979 2980 3015 3019 3034 3039 3045 3050 3056 3062 3100", "structure_Å": "Ir1 0.00 0.00 1.96; C2 -1.43 -3.66 2.12; H3 -1.86 -4.65 2.36; H4 -2.03 -2.87 2.59; C5 0.02 -3.57 2.51; O6 0.47 -2.53 3.03; C7 0.83 -4.73 2.13; H8 0.29 -5.54 1.63; C9 2.18 -4.92 2.31; C10 3.11 -3.98 2.99; H11 3.82 -4.55 3.61; H12 2.56 -3.24 3.58; H13 3.69 -3.45 2.22; O14 2.78 -6.04 1.82; C15 -1.92 -0.69 4.38; H16 -2.65 -1.21 5.01; H17 -1.44 0.08 5.01; H18 -1.14 -1.39 4.04; C19 -2.60 -0.01 3.23; O20 -2.01 0.13 2.11; C21 -3.90 0.55 3.45; H22 -4.45 0.18 4.31; C23 -4.39 1.65 2.80; C24 -5.66 2.33 3.17; H25 -6.31 2.37 2.27; H26 -5.46 3.37 3.46; H27 -6.19 1.81 3.98; O28 -3.70 2.27 1.84; C29 0.44 4.23 2.89; H30 1.11 4.69 3.64; H31 -0.61 4.35 3.18; H32 0.62 4.77 1.94; C33 0.78 2.79 2.67; O34 -0.12 1.93 2.84; C35 2.14 2.46 2.21; H36 2.86 3.26 2.45; C37 2.66 1.13 2.52; C38 4.09 0.99 2.91; H39 4.31 1.57 3.81; H40 4.34 -0.07 3.06; H41 4.70 1.39 2.08; O42 1.97 0.07 2.45; Ir(s) 0.25 1.30 -0.62; Si(s) 0.99 -0.98 0.09; Si(s) -1.57 -3.52 0.19; Si(s) 3.05 -6.44 0.17; Si(s) -3.73 2.11 0.15; Si(s) 2.21 2.46 0.13"}}, "run_times": ["a search for a fragment's poses with the learned potential PET-MAD (138 atoms): 3,539 s on 16 vCPUs (Intel Xeon).", "a search for a step's saddles with the learned potential PET-MAD, 2 runs (138 atoms): 3,140 to 3,236 s each on 16 vCPUs (AMD EPYC, AMD EPYC 9755).", "rev-vdW-DF2 search for a saddle and its ends in our DFT code, with the learned potential PET-MAD choosing the steps, 2 runs (138 atoms): 732 to 1,498 s each on 16 vCPUs (AMD EPYC, AMD EPYC 9755).", "rev-vdW-DF2 relaxation of a slab in our DFT code (96 atoms): 55 s on 16 vCPUs (AMD EPYC).", "rev-vdW-DF2 single point on a slab in our DFT code, with a search for lower electronic states, 3 runs (96 to 138 atoms): 26 to 836 s each on 16 vCPUs (AMD EPYC, AMD EPYC 9755).", "r²SCAN+rVV10 single point on a slab in our DFT code, with a search for lower electronic states, 2 runs (96 to 138 atoms): 161 to 758 s each on 16 vCPUs (AMD EPYC, AMD EPYC 9755).", "optB88-vdW single point on a slab in our DFT code, with a search for lower electronic states, 2 runs (96 to 138 atoms): 31 to 120 s each on 16 vCPUs (AMD EPYC, AMD EPYC 9755).", "RPBE single point on a slab in our DFT code, with a search for lower electronic states, 2 runs (96 to 138 atoms): 26 to 101 s each on 16 vCPUs (AMD EPYC, AMD EPYC 9755).", "searches for saddles and their ends with a learned potential, and not DFT (138 atoms): 15 s on one shared H100.", "rev-vdW-DF2 force constants of an adsorbate by finite differences in our DFT code, 7 runs (138 atoms): 1,374 to 3,123 s each on 16 vCPUs (AMD EPYC 9755, Intel Xeon 6975P-C)."]}